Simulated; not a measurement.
{"formula": "InP", "space_group": "P4_2/mnm", "property": "relaxed structure and formation energy", "method": {"name": "r²SCAN+rVV10", "program": "dft", "known_error": "On compounds with a large volume per atom in our tests, it missed measured formation enthalpies by 0.06 eV per atom and volumes by 1.7% on average. Its competing phases and elements may have used any of our builds. Put on one zero, their energies agreed within 0.13 meV per atom in nine of ten, but about one magnetic run in fifty ended in another state."}, "notes": ["A learned potential took the relaxation's first steps, and DFT finished it. No distortion of lower symmetry was looked for, except any that an order of spins or orbitals brings, so the crystal may be unstable against one.", "The hull is built from a list of measured and predicted phases of these elements, in the same method. Most of those were relaxed by a learned potential and then loosely by DFT, which in a few left the potential's cell as it was.", "The formation energy is relative to fcc In and black P (measured enthalpies usually start from red P or else from white P, which lies higher).", "The gap in r²SCAN+rVV10 is typically 20 to 30% too narrow, by our tests."], "values": {"formation_energy_eV_per_atom": -0.274, "energy_above_hull_meV_per_atom": 79, "cohesive_energy_eV_per_atom": 3.37, "band_gap_eV": 1.2, "gap_is_direct": true, "least_direct_gap_eV": 1.2, "density_g_per_cm3": 4.51, "volume_Å3_per_atom": 26.84, "magnetic_order": "none", "dimensions_of_bonding": 3, "is_polar": false, "nearest_neighbours_Å": {"In–P": 2.53}, "neighbours": {"In": "4 P (2 at 2.53 and 2 at 2.58 Å) [InP₄ tetrahedron, angles 91 to 113°]", "P": "4 In (2 at 2.53 and 2 at 2.58 Å)"}, "shortest_distances_of_other_pairs_Å": {"In–In": 3.61}, "lowest_mixture_of_other_formulas": [{"formula": "InP3", "space_group": "R-3m", "share_of_atoms": 0.667, "formation_energy_eV_per_atom": -0.152, "structure_is_from": "the Materials Project"}, {"formula": "In", "share_of_atoms": 0.333}], "energy_above_that_mixture_meV_per_atom": -172}, "measured": ["Measured on InP (zincblende, F-43m): band gap 1.42 eV.", "Measured on InP (zincblende, F-43m): band gap 1.34 eV (300 K, direct).", "Measured on InP (F-43m): band gap 1.42 eV (Varshni fit to 0 K).", "Measured on InP (sphalerite, F-43m): band gap 1.35 eV (at Γ).", "Measured on InP (F-43m): band gap 1.3 eV (p-type).", "Measured on InP (cubic, F-43m): band gap 1.34 eV (293 K).", "Measured on InP (F-43m): cohesive energy 3.48 eV per atom.", "Measured on InP (sphalerite, F-43m): cohesive energy 157.4 kcal/mol (heat of atomization from formation and evaporation heats).", "Measured on InP (F-43m): density 4.78 g/cm³ (single crystal, 298 K).", "Measured on InP (F-43m): density 4.787 g/cm³ (300 K).", "Measured on InP (cubic -43m, F-43m): density 4787 kg/m³.", "Measured on InP (F-43m): formation enthalpy -88.7 kJ/mol, or -0.46 eV/atom (298 K).", "Measured on InP (F-43m): formation enthalpy -88.7 kJ/mol (298 K).", "Measured on InP (F-43m): volume 25.03 Å³/atom (diffraction).", "Measured on InP (F-43m): volume 25.27 Å³/atom (diffraction)."], "structure": {"cell": {"a": 7.168, "c": 4.18}, "sites": [["In", "4f", 0.1779, 0.1779, 0], ["P", "4g", 0.182, 0.818, 0]], "relaxed_in": "r²SCAN+rVV10", "before_relaxation": {"source": "a calculated one from the Alexandria database", "space_group": "P4_2/mnm", "cell": {"a": 7.263, "c": 4.21}, "sites": [["In", "4f", 0.1781, 0.1781, 0], ["P", "4g", 0.1806, 0.8194, 0]]}}, "notes_on_the_results": {"notes": ["Through its 4 P, In shares an edge with 1 In, and corners with 10 In (In–P–In 112 to 114°).", "The crystal lies 79 meV per atom above another structure of this formula, a measured one (COD 9008852) in space group F-43m. That structure has a formation energy of −0.353 eV per atom and 25.4 Å³ per atom, and is listed with 2 atoms in its primitive cell. On its own mesh of k-points, that structure's gap is 1.1 eV in r²SCAN+rVV10.", "No moments survive from a start with parallel spins.", "The band gap is direct, at Γ."]}, "run_times": {"relaxation_and_ground_state": ["The learned potential PET-MAD, first guess at the structure, which DFT may not use (8 atoms): 9 s on 4 vCPUs (AMD EPYC).", "r²SCAN+rVV10 single point, 2 runs (8 atoms): 9 s (48 k-points, spin-polarised) and 18 s (180 k-points) on 4 vCPUs.", "r²SCAN+rVV10 relaxation (8 atoms, 48 k-points, 4 steps): 7 s on 4 vCPUs (AMD EPYC).", "r²SCAN+rVV10 single point with band energies, 2 runs (8 atoms, 48 k-points): 9 s (bands at 47 k-points) and 9 s (bands at 3 k-points) on 4 vCPUs (AMD EPYC).", "Together these used 4.1 vCPU-minutes."]}}